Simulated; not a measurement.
{"series": "The residual resistivity of metals with I on sites of the host, about 6 for each 100 of all the crystal's sites", "what_changes": "the host", "about": "These values are gathered from the members' own records, and the series may have further members that aren't given here. A pair of members is compared in the methods that have both. The methods disagree on it if two put it in opposite orders, each by more than any stated margin, and it's otherwise too close to tell if one is within that margin. Signs are counted likewise. A percentage is null where the mean size is within the margin. Agreement between methods doesn't show that they're right.", "quantities": [{"quantity": "the residual resistivity, in µΩ·cm", "methods_and_checks": ["The Kubo–Greenwood formula on plane-wave DFT in VASP, with our own extrapolation from an added scattering rate η to none, in three random supercells of about 200 sites, with their atoms at rest after relaxations by a learned potential and then PBEsol. The cells' scatter leaves a value unsure by several per cent or more, in all the methods alike, so close members' order is unsure. We didn't calculate whether a crystal would hold so much disorder. We compared about 680 of our results with about 3 defects for each 100 sites, in PBEsol, with the dilute limit by another method and program, which they needn't match exactly. In hosts with ample carriers, about 530 defects with no spin gave a median of 0.99 times that limit, with four fifths between 0.78 and 1.22 times, and all between 0.3 and 2.5. Another 70 weak scatterers, whose limit is under 5 µΩ·cm, gave 0.8 to 2.3 times, and 34 that were run with spin 0.2 to 1.9. In semimetals and other hosts with few carriers, 46 gave 0.1 to 3.3 times. That leaves out the cases that we call unresolved and ten whose guests lay in another place, and no larger amount was compared. The functionals share these errors, so their spread is no bound on them. This method narrowly passed its lab check on crystals. r²SCAN (or PBEsol, for three with moments) was off by a factor of 1.32 on average, where our limit for passing is 1.35, against the measured residual resistivities of 21 crystals with 2 to 26% of vacancies or solutes. It gave 0.6 to 1.3 times the measured value, but 3.5 times for one nitride whose perfect crystal is unstable. It put in the right order all ten pairs that differ only in amount, and whose measured values differ by over 20%. None had interstitials or exchanged atoms, and none was of NiAl, TiN, Ru, Mo, Rh or Ir."], "members": [{"member": "Cu (fcc), with 5.8 for each 100 of all its sites", "note": "In the relaxation up to 38% of a cell's atoms on sites moved by over 0.6 Å, so the lattice has partly rebuilt itself, and the name says only how it began. A cell changed its shape by 7%, which a film's surroundings might not allow. A relaxation stopped early, with forces of up to 0.28 eV/Å and pressures of up to 1.2 GPa.", "r²SCAN": 50.7, "PBEsol": 48.4, "LDA": 48.0}, {"member": "Al (fcc), with 5.8 for each 100 of all its sites", "note": "In the relaxation up to 57% of a cell's atoms on sites moved by over 0.6 Å, so the lattice has partly rebuilt itself, and the name says only how it began. A cell changed its shape by 12%, which a film's surroundings might not allow.", "r²SCAN": 30.8, "PBEsol": 27.7, "LDA": 27.4}, {"member": "Ir (fcc), with 5.8 for each 100 of all its sites", "r²SCAN": 30.6, "PBEsol": 30.0, "LDA": 29.8}, {"member": "Mo (bcc), with 6.0 for each 100 of all its sites", "r²SCAN": 50.2, "PBEsol": 48.1, "LDA": 47.4}, {"member": "Rh (fcc), with 5.8 for each 100 of all its sites", "r²SCAN": 25.1, "PBEsol": 24.8, "LDA": 24.7}, {"member": "Ru (hcp), with 6.2 for each 100 of all its sites", "r²SCAN": 57.5, "PBEsol": 56.9, "LDA": 56.4}, {"member": "Ta (bcc), with 6.0 for each 100 of all its sites", "r²SCAN": 45.3, "PBEsol": 42.4, "LDA": 41.7}, {"member": "W (bcc), with 6.0 for each 100 of all its sites", "note": "Spin–orbit coupling, which these values lack, raised the resistivity of a lone defect of their sort by 60% in our other runs.", "r²SCAN": 60.6, "PBEsol": 59.1, "LDA": 58.0}], "agreement": {"margin": 2.0, "all methods": {"on_each_member's_sign": {"agree": 8, "disagree": 0}, "on_each_pair's_order": {"agree": 25, "disagree": 0, "too_close_to_tell": 3}}, "PBEsol against r²SCAN": {"on_each_member's_sign": {"agree": 8, "disagree": 0}, "on_each_pair's_order": {"agree": 26, "disagree": 0, "too_close_to_tell": 2}, "mean_difference": -1.68, "mean_absolute_difference_as_percent_of_the_mean_size": 3.8, "mean_absolute_difference_in_changes_between_members_as_percent_of_their_mean_size": 8.2}, "LDA against r²SCAN": {"on_each_member's_sign": {"agree": 8, "disagree": 0}, "on_each_pair's_order": {"agree": 25, "disagree": 0, "too_close_to_tell": 3}, "mean_difference": -2.18, "mean_absolute_difference_as_percent_of_the_mean_size": 5.0, "mean_absolute_difference_in_changes_between_members_as_percent_of_their_mean_size": 9.1}}}]}